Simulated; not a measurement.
{"formula": "C8H5ClO3", "space_group": "P2_1/c", "property": "Bader charges", "method": {"name": "r²SCAN+rVV10, with Bader's analysis of the density", "program": "our DFT code", "known_error": "In our tests on over 100 crystals, our DFT code's and VASP's mean charges of an element differed by 0.01 e in the median, and by about 0.3 e at most, in perchlorates, where our DFT code's match a calculation with all the electrons."}, "notes": ["Sites are numbered by element in the order of the structure's list, and are given only where an element's atoms differ by 0.05 e or more.", "A Bader charge is not an oxidation state: in a salt it's usually smaller, and in an alloy it also counts how the atoms share the space.", "Our own script averages the atoms' charges, and gives any maximum of the density on a bond between two like atoms of a non-metal or metalloid to those atoms.", "The remaining notes are on the crystal's structure and ground state.", "In a crystal of molecules, the gap in r²SCAN+rVV10 was typically 35 to 45% narrower than by G₀W₀ in our tests."], "values": {"mean_charges_e": {"C": 0.34, "H": 0.22, "O": -1.19, "Cl": -0.21}, "charges_of_unlike_sites_e": {"C1": 0.0, "C2": 0.01, "C3": 0.62, "C4": 1.02, "C5": 0.08, "C6": -0.01, "C7": 0.0, "C8": 0.96, "H1": 0.13, "H2": 0.65, "H3": 0.08, "H4": 0.14, "H5": 0.09}, "mean_basin_volumes_Å3": {"C": 8.7, "H": 4.9, "O": 16.6, "Cl": 28.8}}, "structure": {"cell": {"a": 7.425, "b": 3.757, "c": 25.222, "beta": 99.57}, "sites": [["C", "4e", 0.0264, 0.1033, 0.3754], ["C", "4e", 0.0409, 0.6987, 0.0781], ["C", "4e", 0.0842, 0.0954, 0.6646], ["C", "4e", 0.2085, 0.2193, 0.3675], ["C", "4e", 0.2153, 0.5994, 0.071], ["C", "4e", 0.2638, 0.188, 0.6577], ["C", "4e", 0.3272, 0.0925, 0.6104], ["C", "4e", 0.3796, 0.113, 0.1993], ["H", "4e", 0.0464, 0.1459, 0.952], ["H", "4e", 0.117, 0.1759, 0.232], ["H", "4e", 0.258, 0.1039, 0.3323], ["H", "4e", 0.4624, 0.1761, 0.6047], ["H", "4e", 0.5154, 0.0351, 0.1912], ["O", "4e", 0.0179, 0.1936, 0.7082], ["O", "4e", 0.3009, 0.0669, 0.8966], ["O", "4e", 0.3307, 0.0281, 0.242], ["Cl", "4e", 0.2948, 0.7274, 0.0132]], "relaxed_in": "r²SCAN+rVV10", "starting_structure": "a measured one from the Crystallography Open Database"}, "ground_state": {"method": "r²SCAN+rVV10", "program": "our DFT code", "energy_above_hull_meV_per_atom": 283, "magnetic_order": "none"}, "notes_on_the_results": {"notes": ["The remaining notes are on the crystal's structure and ground state.", "Its volume ends 8% smaller than in the measured structure from which it began. The calculation leaves out thermal and zero-point expansion."]}, "run_times": {"this_property": ["Our DFT code, r²SCAN+rVV10 single point with Bader charges (68 atoms, 56 k-points): 19 s on 16 vCPUs (AMD EPYC)."]}}